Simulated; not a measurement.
{"formula": "BiCo(PO4)2", "space_group": "P-3m1", "property": "magnetic ordering temperature, exchange couplings and magnons", "method": {"name": "r²SCAN+U (U = 2.3 eV on Co) fit to collinear orders' energies, with a classical Monte Carlo", "program": "The DFT code and UppASD 6.0.2", "known_error": "On oxides and fluorides with a U it was mostly too low, and came within a quarter of the measured ordering temperature for 7 of 9 in our first test but only 1 of 11 in a second, where it gave 0.1 to 2 times the measured one, and it was far too high for a ferromagnetic iodide."}, "notes": ["These values belong to the calculated collinear order, which may well not be the real one, and another order would have others.", "The couplings are from the energies of collinear orders, with the relaxed crystal held. 6 runs were made, in cells of up to 24 atoms. The k-meshes have 36 points.", "They are fitted to E = −Σ J e·e over pairs of unit vectors, so a positive J favours parallel spins. There are 3 couplings, out to 8.3 Å, which take in those of longer bonds. They have as many terms as there are energies, so nothing tests the fit.", "The model leaves out anisotropy, which can hold a collinear order against a small gain.", "The Curie–Weiss temperature is much rougher than an ordering temperature, and can have the wrong sign where couplings compete.", "A coupling's neighbours are the number of such pairs that an atom of its first site has, on average.", "With the same couplings, quantum spins S would have mean-field and Curie–Weiss temperatures (S + 1)/S times as large as these classical ones.", "With a U the couplings and magnons may still be too strong. Classical spins order too low, which can hide that in the temperature.", "The values leave out spin–orbit coupling.", "The remaining notes are on the crystal's structure and ground state.", "In our tests on oxides, the gap in r²SCAN with a U missed measured ones by 0.5 eV on average, and was about as often too wide as too narrow.", "r²SCAN+U can choose the wrong magnetic order, or give one to a crystal that really has none."], "caution": "Some of these results are doubtful; see the notes after them.", "values": {"neel_temperature_K": null, "mean_field_temperature_K": null, "curie_weiss_temperature_K": -32, "model_keeps_the_order": false, "magnon_bandwidth_meV": null, "mean_spins_with_what_they_induce_μB": {"Co": 4.0}, "chief_couplings": [{"pair": "Co–Co", "distance_Å": 5.12, "neighbours": 6, "spins": "67% opposed", "J_meV": -1.21}, {"pair": "Co–Co", "distance_Å": 6.54, "neighbours": 2, "spins": "parallel", "J_meV": -0.03}, {"pair": "Co–Co", "distance_Å": 8.31, "neighbours": 12, "spins": "67% opposed", "J_meV": -0.07}]}, "structure": {"cell": {"a": 5.119, "c": 6.54}, "sites": [["Bi", "1a", 0, 0, 0], ["Co", "1b", 0, 0, 0.5], ["P", "2d", "1/3", "2/3", 0.23], ["O", "2d", "1/3", "2/3", 0.9971], ["O", "6i", 0.1687, 0.8313, 0.3046]], "relaxed_in": "r²SCAN+U (U = 2.3 eV on Co)", "starting_structure": "a calculated one from the Alexandria database"}, "ground_state": {"method": "r²SCAN+U", "program": "dft", "energy_above_hull_meV_per_atom": 103, "magnetic_order": "antiferromagnetic", "kind_of_order_is_decided_in_this_method": false}, "notes_on_the_results": {"notes": ["All of one atom's couplings add up to: Co +2.65 meV. In such a sum each counts as positive where it favours this order. In the model, parallel spins lie 5.4 meV per spin above this order, with the structure held.", "Cooled in UppASD, the model ends in a spiral or canted state, 0.68 meV per spin below this order. That gain is 33.9% of the cooled state's energy. In that state the Co–Co pairs at 5.12 Å that are parallel in this order have a mean cosine of −0.50, and the Co–Co pairs at 5.12 Å that are opposed in this order have a mean cosine of −0.50.", "In a classical Monte Carlo (UppASD) the cooled state orders at 7.4 K, against 15 K in mean field. Since that state isn't the collinear order that was calculated, neither of its temperatures is given as a value."]}, "run_times": {"this_property": ["r²SCAN+U single point, 6 runs (24 atoms, 36 k-points, spin-polarised): 24 to 38 s each on 4 vCPUs (AMD EPYC), summing to 3.1 min.", "UppASD, classical Heisenberg Monte Carlo temperature scan with the model's ground state (2 spins and 20 couplings per cell, supercells of some thousands of spins): 31 s on 16 vCPUs (AMD EPYC).", "Together these used 21 vCPU-minutes."]}}